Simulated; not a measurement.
{"formula": "Ca4InGe", "space_group": "C2/c", "property": "Bader charges", "method": {"name": "r²SCAN, with Bader's analysis of the density", "program": "our DFT code", "known_error": "In our tests on over 100 crystals, our DFT code's and VASP's mean charges of an element differed by 0.01 e in the median, and by about 0.3 e at most, in perchlorates, where our DFT code's match a calculation with all the electrons."}, "notes": ["A Bader charge is not an oxidation state: in a salt it's usually smaller, and in an alloy it also counts how the atoms share the space.", "Our own script averages the atoms' charges, and gives any maximum of the density on a bond between two like atoms of a non-metal or metalloid to those atoms.", "Electrons between the atoms, as in an electride, count as an atom's unless the density has a maximum there."], "values": {"mean_charges_e": {"Ca": 1.26, "In": -2.94, "Ge": -2.11}, "mean_basin_volumes_Å3": {"Ca": 18.2, "In": 74.2, "Ge": 40.9}}, "structure": {"cell": {"a": 9.15, "b": 13.899, "c": 6.262, "beta": 109.23}, "sites": [["Ca", "8f", 0.1138, 0.1708, 0.0539], ["Ca", "8f", 0.208, 0.4279, 0.3656], ["In", "4e", 0, 0.6339, 0.25], ["Ge", "4e", 0, 0.0021, 0.25]], "relaxed_in": "r²SCAN", "starting_structure": "a calculated one from the Alexandria database"}, "ground_state": {"method": "r²SCAN", "program": "our DFT code", "energy_above_hull_meV_per_atom": 65, "magnetic_order": "none"}, "run_times": {"this_property": ["Our DFT code, r²SCAN single point with Bader charges (12 atoms, 288 k-points): 22 s on 16 vCPUs (AMD EPYC)."]}}